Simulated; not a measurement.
{"formula": "V6CrPt", "space_group": "Amm2", "property": "electric field gradients and quadrupole couplings", "method": {"name": "r²SCAN", "program": "dft", "known_error": "These runs use the DFT code's usual PAW data, as the ground state did."}, "notes": ["The gradients are for atoms at rest. Vzz is the tensor's principal value of largest size. A coupling is the size of eQVzz/h, for the isotope's tabulated quadrupole moment Q (Stone, IAEA, INDC(NDS)-0833, 2021). A site's number counts its element's sites in the structure's order.", "Spin–orbit coupling is left out, which can move the gradients at and beside Pt. In our tests it moved some heavy elements' by next to nothing, and Bi's in Bi₂Se₃ by over half.", "We haven't compared a gradient at Pt with measurement, so the known error doesn't cover it.", "The gradients are those of the magnetic state, whose order, uneven filling of the orbitals or slight distortion can give a site a gradient or an asymmetry that the structure's symmetry forbids. Where it makes a site's atoms differ, the largest is given. An NQR line leaves out the hyperfine field of that order, which would split it.", "The remaining notes are on the crystal's structure and ground state.", "r²SCAN puts the magnetic metals Cr, Fe and Co too low in energy beside many of their compounds, so one that has been made can seem unstable, most of all where that element is among its competing phases.", "r²SCAN can give a metal moments that are too large, or that the real one lacks, and can choose the wrong order."], "caution": "Some of these results are doubtful; see the notes after them.", "structure": {"cell": {"a": 3.001, "b": 8.426, "c": 8.381}, "sites": [["V", "2a", 0, 0, 0], ["V", "2b", 0.5, 0, 0.2435], ["V", "4d", 0, 0.2436, 0.2425], ["V", "4e", 0.5, 0.2471, 0.4926], ["Cr", "2a", 0, 0, 0.4825], ["Pt", "2b", 0.5, 0, 0.7444]], "relaxed_in": "r²SCAN", "starting_structure": "a calculated one from the Alexandria database"}, "values": {"sites": {"V1": {"Vzz_1e21_V_per_m2": -0.28, "asymmetry": 0.13, "isotope": "51V", "quadrupole_coupling_size_MHz": 0.347, "highest_NQR_line_MHz": 0.074}, "V2": {"Vzz_1e21_V_per_m2": -0.5, "asymmetry": 0.44, "isotope": "51V", "quadrupole_coupling_size_MHz": 0.627, "highest_NQR_line_MHz": 0.132}, "V3": {"Vzz_1e21_V_per_m2": 0.94, "asymmetry": 0.3, "isotope": "51V", "quadrupole_coupling_size_MHz": 1.18, "highest_NQR_line_MHz": 0.25}, "V4": {"Vzz_1e21_V_per_m2": 4.87, "asymmetry": 0.03, "isotope": "51V", "quadrupole_coupling_size_MHz": 6.13, "highest_NQR_line_MHz": 1.31}, "Cr": {"Vzz_1e21_V_per_m2": -1.12, "asymmetry": 0.04, "isotope": "53Cr", "quadrupole_coupling_size_MHz": 4.07, "highest_NQR_line_MHz": 2.03}, "Pt": {"Vzz_1e21_V_per_m2": 27.6, "asymmetry": 0.11, "Vzz_axis": "along a"}}}, "ground_state": {"method": "r²SCAN", "program": "dft", "energy_above_hull_meV_per_atom": 82, "magnetic_order": "ferrimagnetic", "kind_of_order_is_decided_in_this_method": false}, "notes_on_the_results": {"notes": ["By Löwdin's projections in the DFT code, Pt's d orbitals hold 8.83 electrons, and dxy + dx²−y² − (dxz + dyz)/2 − dz² is −0.05, with z along the axis of Vzz. These counts move charge from anions to cations, so they compare only between sites with like neighbours, and to about 0.03 electron. A positive imbalance makes Vzz more positive, but uneven p orbitals, which aren't counted, often outweigh it.", "The gradient at Pt is what is left of large parts that cancel.", "At V1, V2, V3, V4 and Cr, a coarser mesh of k-points may change the gradient by up to a quarter, or by 0.04 × 10²¹ V/m² where it is small."]}, "run_times": {"this_property": ["r²SCAN single point with electric field gradients (8 atoms, 3,724 k-points, spin-polarised): 1.7 min on 16 vCPUs (Intel Xeon).", "r²SCAN single point with electric field gradients on a coarser k-mesh as a check (8 atoms, 1,782 k-points, spin-polarised): 79 s on 16 vCPUs (Intel Xeon).", "r²SCAN single point (8 atoms, 800 k-points, spin-polarised): 80 s on 16 vCPUs (AMD EPYC).", "Together these used 70 vCPU-minutes."]}}